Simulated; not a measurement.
{"series": "Ions by the loss of CO from M(CO)5(SMe2), in the gas", "what_changes": "the central atom, M", "about": "These values are gathered from the members' own records, and the series may have further members that aren't given here. A pair of members is compared in the methods that have both. The methods disagree on it if two put it in opposite orders, each by more than any stated margin, and it's otherwise too close to tell if one is within that margin. Signs are counted likewise. A percentage is null where the mean size is within the margin. Agreement between methods doesn't show that they're right.", "quantities": [{"quantity": "the threshold at 0 K of dissociative ionisation, in eV", "methods_and_checks": ["A threshold is the least energy that an electron has to bring for the parts at rest, with no barrier or resonance calculated, and a negative one means that the step gives out energy. Single points in PySCF, in a triple-zeta basis with diffuse functions (quadruple zeta for CCSD(T)), on ωB97X-D3(BJ) structures, with a shared spin–orbit shift and, unless the value is vertical, zero-point energy. A member may never have been made. Each ion has the lowest form that any start reached. Other isomers weren't searched for, and may lie lower. The check that follows covers only the members that are marked as within it. On 16 measured thresholds of dissociative ionisation (of halomethanes, three hydrides and three carbonyls), ωB97M-V is off by a mean of 0.25 eV (2.1%), which passes the limit of 3% that was set beforehand, as do its trends."], "members": [{"member": "e⁻ + Cr(CO)5(SMe2) → Cr(CO)4(SMe2)⁺ + CO + 2 e⁻", "note": "The methods disagree on the spin of Cr(CO)4(SMe2)⁺: the quartet is lower in ωB97M-V, by up to 0.05 eV. The relaxed Cr(CO)4(SMe2)⁺ is taken as the doublet in every method. ωB97M-V lies 0.59 eV outside the other functionals' range for this value, so the main value is unsure. In smaller compounds of transition metals where it did so, CCSD(T) usually lay towards the others. Its own record has more doubts.", "ωB97M-V": 8.09, "PBE0-D3(BJ)": 8.68, "r²SCAN-D4": 9.03, "B2GP-PLYP-D3(BJ)": 9.82}, {"member": "e⁻ + Mo(CO)5(SMe2) → Mo(CO)4(SMe2)⁺ + CO + 2 e⁻", "note": "ωB97M-V lies 0.48 eV outside the other functionals' range for this value, so the main value is unsure. In smaller compounds of transition metals where it did so, CCSD(T) usually lay towards the others.", "ωB97M-V": 8.46, "PBE0-D3(BJ)": 8.95, "r²SCAN-D4": 9.08, "B2GP-PLYP-D3(BJ)": 9.14}, {"member": "e⁻ + W(CO)5(SMe2) → W(CO)4(SMe2)⁺ + CO + 2 e⁻", "note": "ωB97M-V lies 0.47 eV outside the other functionals' range for this value, so the main value is unsure. In smaller compounds of transition metals where it did so, CCSD(T) usually lay towards the others.", "ωB97M-V": 8.67, "PBE0-D3(BJ)": 9.15, "r²SCAN-D4": 9.27, "B2GP-PLYP-D3(BJ)": 9.26}], "agreement": {"margin": 0.05, "all methods": {"on_each_member's_sign": {"agree": 3, "disagree": 0}, "on_each_pair's_order": {"agree": 1, "disagree": 2}}, "PBE0-D3(BJ) against ωB97M-V": {"on_each_member's_sign": {"agree": 3, "disagree": 0}, "on_each_pair's_order": {"agree": 3, "disagree": 0}, "mean_difference": 0.52, "mean_absolute_difference_as_percent_of_the_mean_size": 6.2, "mean_absolute_difference_in_changes_between_members_as_percent_of_their_mean_size": 19.0}, "r²SCAN-D4 against ωB97M-V": {"on_each_member's_sign": {"agree": 3, "disagree": 0}, "on_each_pair's_order": {"agree": 2, "disagree": 0, "too_close_to_tell": 1}, "mean_difference": 0.72, "mean_absolute_difference_as_percent_of_the_mean_size": 8.6, "mean_absolute_difference_in_changes_between_members_as_percent_of_their_mean_size": 58.6}, "B2GP-PLYP-D3(BJ) against ωB97M-V": {"on_each_member's_sign": {"agree": 3, "disagree": 0}, "on_each_pair's_order": {"agree": 1, "disagree": 2}, "mean_difference": 1.0, "mean_absolute_difference_as_percent_of_the_mean_size": 11.9, "mean_absolute_difference_in_changes_between_members_as_percent_of_their_mean_size": 196.6}}}, {"quantity": "the threshold at 0 K of dissociative attachment, with the electron on what remains, in eV", "methods_and_checks": ["A threshold is the least energy that an electron has to bring for the parts at rest, with no barrier or resonance calculated, and a negative one means that the step gives out energy. Single points in PySCF, in a triple-zeta basis with diffuse functions (quadruple zeta for CCSD(T)), on ωB97X-D3(BJ) structures, with a shared spin–orbit shift and, unless the value is vertical, zero-point energy. A member may never have been made. Each ion has the lowest form that any start reached. Other isomers weren't searched for, and may lie lower. Thresholds of attachment aren't checked against measurements."], "members": [{"member": "e⁻ + Cr(CO)5(SMe2) → Cr(CO)4(SMe2)⁻ (rearranged) + CO", "note": "Cr(CO)4(SMe2)⁻ has 1 stretched or broken C–S bond (3.52 Å) and 1 new Cr–C contact at a bonding distance (2.18 Å). So this value isn't comparable with an intact ion's. That form came from a start with a ligand already split, which anions with most other ligands didn't have. The methods disagree on the form of Cr(CO)4(SMe2)⁻: another is lower in B2GP-PLYP-D3(BJ), by up to 0.40 eV. The double hybrid lies 1.32 eV outside the other functionals' range for this value. Either side may be wrong, as where one determinant describes a species badly. Its own record has more doubts.", "ωB97M-V": -0.33, "PBE0-D3(BJ)": -0.06, "r²SCAN-D4": -0.14}, {"member": "e⁻ + Mo(CO)5(SMe2) → Mo(CO)4(SMe2)⁻ (rearranged) + CO", "note": "Mo(CO)4(SMe2)⁻ has 1 stretched or broken C–S bond (3.55 Å) and 1 new Mo–C contact at a bonding distance (2.30 Å). So this value isn't comparable with an intact ion's. That form came from a start with a ligand already split, which anions with most other ligands didn't have.", "ωB97M-V": -0.23, "PBE0-D3(BJ)": 0.02, "r²SCAN-D4": -0.14, "B2GP-PLYP-D3(BJ)": 0.04}, {"member": "e⁻ + W(CO)5(SMe2) → W(CO)4(SMe2)⁻ (rearranged) + CO", "note": "W(CO)4(SMe2)⁻ has 1 stretched or broken C–S bond (3.53 Å) and 1 new W–C contact at a bonding distance (2.30 Å). So this value isn't comparable with an intact ion's. That form came from a start with a ligand already split, which anions with most other ligands didn't have.", "ωB97M-V": -0.46, "PBE0-D3(BJ)": -0.16, "r²SCAN-D4": -0.27, "B2GP-PLYP-D3(BJ)": -0.14}]}]}